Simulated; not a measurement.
{"formula": "DyPtF7", "space_group": "P2_1/c", "property": "effective masses", "method": {"name": "r²SCAN without spin–orbit coupling or phonons, as the bare bands' conductivity masses, averaged over each edge's carriers at 300 K", "program": "Our DFT code and BoltzTraP2 26.3.1"}, "notes": ["A carrier's mass is the harmonic mean over directions.", "The distance to the next band is the least at one k-point, among the states within 0.1 eV of the edge.", "Spin–orbit coupling on its heavy atoms can change the masses markedly.", "Real 4f levels, which are left out, can lie within the gap, and then take the place of a band edge.", "Coordinates of k are in the reciprocal axes of the conventional cell.", "The remaining notes are on the crystal's structure and ground state.", "Dy is calculated as trivalent, with its 4f electrons held in the core, so their moment and levels are left out. Its PAW file is pslibrary's, regenerated with an added f projector that was set by agreement with VASP.", "The gap in r²SCAN is usually too narrow, but the 4f levels that are left out, above all Pr's and Tb's, can really lie inside a wide gap, and make the real one narrower still.", "With spin–orbit coupling a gap in r²SCAN is usually too narrow, so it needn't be nearer the real one than the gap without.", "The ground state's values with spin–orbit coupling are our DFT code's without it, plus the changes that VASP finds in r²SCAN, since our DFT code can't add it with our PAW files that hold 4f electrons in the core."], "caution": "Some of these results are doubtful; see the notes after them.", "values": {"electron_mass_mₑ": 5.7, "electron_masses_by_direction_mₑ": {"at 13° from the normal to the ab plane": 3.0, "at 13° from a": 9.2, "along b": 12}, "electron_density_of_states_mass_mₑ": 8.5, "effective_density_of_conduction_states_at_300_K_per_cm3": 6.2e+20, "conduction_bottom_at": "Γ", "distance_to_the_next_conduction_band_eV": 0.0, "hole_mass_mₑ": 7.7, "hole_masses_by_direction_mₑ": {"at 11° from the normal to the bc plane": 4.9, "along b": 9.5, "at 11° from c": 12}, "hole_density_of_states_mass_mₑ": 13, "effective_density_of_valence_states_at_300_K_per_cm3": 1.2e+21, "valence_top_at": "near k = (0.5, 0.4, 0)", "distance_to_the_next_valence_band_eV": 0.0}, "structure": {"cell": {"a": 8.777, "b": 5.438, "c": 11.846, "beta": 117.75}, "sites": [["Dy", "4e", 0.1865, 0.239, 0.2641], ["Pt", "4e", 0.2717, 0.7423, 0.0424], ["F", "4e", 0.0229, 0.7456, 0.9492], ["F", "4e", 0.0342, 0.5948, 0.7315], ["F", "4e", 0.2557, 0.5546, 0.1755], ["F", "4e", 0.2756, 0.0382, 0.1345], ["F", "4e", 0.2756, 0.0616, 0.4577], ["F", "4e", 0.2936, 0.564, 0.4133], ["F", "4e", 0.4795, 0.2269, 0.3604]], "relaxed_in": "r²SCAN", "starting_structure": "a calculated one from the Materials Project"}, "ground_state": {"method": "r²SCAN", "program": "our DFT code", "energy_above_hull_meV_per_atom": 0, "magnetic_order_without_4f_moments": "none"}, "notes_on_the_results": {"notes": ["The valence band comes within 0.02 eV of its top at Γ too.", "The remaining notes are on the crystal's structure and ground state.", "The ground state's band edges weren't searched for again with spin–orbit coupling, so its gap with that may be too wide."], "on_the_method": {"known_error": "We have no test on bands as narrow as its electrons' and holes', whose masses depend strongly on the functional, and whose real carriers often hop as small polarons."}}, "run_times": {"this_property": ["Our DFT code, r²SCAN single point with band energies, 5 runs (36 atoms, 24 k-points): from 19 s (bands at 39 k-points) to 70 s (bands at 320 k-points) on 16 vCPUs (AMD EPYC), summing to 4.3 min.", "Our DFT code, r²SCAN single point with band energies (36 atoms, 24 k-points, bands at 1 k-point): 16 s on 4 vCPUs (AMD EPYC).", "BoltzTraP2, band interpolation and Boltzmann transport (36 atoms, 20 bands, 499 irreducible k-points): 11 s on 4 vCPUs (AMD EPYC).", "Together these used 71 vCPU-minutes."]}}